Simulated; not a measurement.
{"formula": "Fe", "space_group": "Im-3m", "property": "relaxed structure and ground state", "method": {"name": "AM05", "program": "VASP 6.6.1", "in_general": "The crystal is relaxed with density functional theory in VASP, a plane-wave PAW code, using AM05, a GGA functional, with spin. DFT starts from a learned potential's guess (PET-MAD or PET-OMat) where that lies near the starting structure, and from the starting structure too where the guess goes far. A few collinear magnetic orders are tried wherever a moment survives, and the relaxation keeps the starting symmetry unless such an order lowers it. All this is at 0 K, for perfectly ordered crystals, without zero-point energy, spin–orbit coupling, a Hubbard U or long-range dispersion forces. VASP gives the energies, forces and stresses, and our own optimiser moves the atoms and the cell, with the stress corrected for the finite cutoff."}, "values": {"volume_Å3_per_atom": 10.81, "density_g_per_cm3": 8.58, "formation_energy_eV_per_atom": 0.046, "band_gap_eV": 0.0, "magnetic_order": "ferromagnetic", "net_spin_moment_μB_per_formula_unit": 2.14, "largest_atomic_spin_moment_μB": 2.15}, "structure": {"cell": {"a": 2.786}, "sites": [["Fe", "2a", 0, 0, 0]], "relaxed_in": "AM05", "starting_structure": "a measured one from the Crystallography Open Database", "before_relaxation": {"space_group": "Im-3m", "cell": {"a": 2.865}, "sites": [["Fe", "2a", 0, 0, 0]]}}, "measured": ["Measured at 298 K: a = 2.865 Å (Zhang and Guyot, Physics and Chemistry of Minerals, 1999; COD 9006587). The relaxed volume is 8.1% smaller."], "notes_on_the_results": {"notes": ["Relaxed Fe: space group Im-3m, 1 atom in the primitive cell, 10.81 Å³ per atom, 8.58 g/cm³", "Neighbours: Fe has 14 Fe (8 at 2.41 and 6 at 2.79 Å).", "Formation energy: 0.046 eV per atom, from hcp Fe (space group P6_3/mmc, antiferromagnetic in AM05, unlike the real metal; AM05 puts this form 46 meV per atom lower than bcc Fe).", "Magnetism: ferromagnetic, with a net moment of 2.14 μB per formula unit (μ₀M = 2.303 T). The moments within atomic spheres, whose radii are about 0.4 of each atom's shortest bond and so grow with it, are Fe 2.15 μB.", "This is the lowest state found from nine collinear starts. On the structure relaxed from parallel spins, rougher runs with fewer k-points give the states these energies in meV per Fe, by the share of Fe–Fe pairs that are opposed: parallel, 0; 1/4 at 2.41 Å and 1/3 at 2.78 Å, +85; half at 2.41 Å and all at 2.78 Å, +168; half at 2.41 Å and 1/3 at 2.78 Å, +186; half at 2.41 Å and 2/3 at 2.78 Å, +205; all at 2.41 Å and none at 2.78 Å (1.1 μB on Fe), +401. One opposed order ends in a cell of another shape, which differs from this one by a strain of up to 22%, and lies 31 meV per Fe above this state. That isn't a coupling of the spins, so the list's differences are counted instead. An order that turns over less often, as with two layers up and two down, or unevenly, as with one spin in four, lies closer to parallel spins, at +85 meV per Fe in the rougher runs, but isn't counted as the best other state. The list leaves out the state without moments, which lies at +424.", "Band gap (AM05): none, so it is a metal. The density of states at the Fermi level, averaged over about 0.1 eV, is 0.96 per eV per atom. Its spin polarisation is 48%, in favour of the majority spin."]}, "run_times": {"this_calculation": ["VASP, AM05 single point, 11 runs (light settings): from 7 s (1 atom, 16×16×16 k-mesh) to 68 s (4 atoms, 1,024 k-points, spin-polarised) on 16 vCPUs, summing to 4.0 min.", "The learned potential PET-OMat, finite-difference Hessian to precondition DFT's relaxation, 8 runs: from 7 s to 11 s (both of those: 4 atoms) on 4 vCPUs (AMD EPYC), summing to 78 s.", "VASP, AM05 relaxation, 8 runs (spin-polarised): from 37 s (1 atom, 16×16×16 k-mesh, 4 steps) to 5.6 min (4 atoms, 432 k-points, 12 steps) on 16 vCPUs, summing to 20 min.", "VASP, AM05 single point with band energies (1 atom, 22×22×22 k-mesh, bands at 331 k-points, spin-polarised): 32 s on 16 vCPUs (AMD EPYC).", "Together these used 6.6 vCPU-hours."]}}